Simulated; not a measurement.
{"series": "Guests put into the same voids of amorphous TiN, in which only the guest changes", "guest": "Zn", "host": "amorphous TiN", "what": "One extra Zn atom, put in turn into each cell's roomiest void and the roomiest that lies 4.5 Å or more from that, and the lowest way that was found out of the place in which it comes to rest. That can be the site of a host atom, which it has pushed away. These are single hops, often uphill or with neighbours moving too, and not a path across the film.", "method": "Plane-wave PAW DFT in our DFT code, in neutral cells at the host's own lattice, with a Gaussian smearing of 0.1 eV and no vibrational terms. r²SCAN relaxed the atoms to about 0.025 eV/Å, and ran climbing-image elastic bands to 0.06, at the one k-point (¼, ¼, ¼) and without the program's default test that a top has only one unstable direction. Its energies are single points with a search for lower electronic states, on a shifted 2×2×2 mesh, with a smooth cutoff centred on 510 eV, and are extrapolated to no smearing. PBEsol and RPBE have the same structures, scaled to the host's volume in that functional, with no relaxation or search of their own, so a very low barrier can come out negative. They start from r²SCAN's state, or for a foreign guest from V to Ni afresh, with a moment on it.", "search": "The learned potential PET-MAD-S 1.6 let the guest fall, up to six times, to any lower state that it found within 2 Å or behind a barrier under 0.3 eV. It then pulled it in up to 16 directions until it rested in a well 2 Å or more away, and relaxed up to six of those paths. r²SCAN ran up to four of the lowest. From r²SCAN's start, another learned potential then made bands to up to 32 points around the guest, and r²SCAN ran up to three of the lowest. Where r²SCAN met a lower start, both searches proposed again from there, for up to six rounds in all. r²SCAN's lowest band from the last start that moves the guest 1.8 Å or more is given, with any that ends in a well preferred. In 2 of the voids a like guest's result pointed to a much lower path or site, so its path, or its whole structure with this guest in its place, was tried too, with more rounds from any lower start. ", "definitions": "The solution energy is the cell's with the guest, less the host's and that of an atom of the guest's element. Where the host relaxed to a lower state once the guest was taken out, that state is the reference (host_settled_by_eV). The barrier is the path's top over its start, and the top over the element is the sum of those two. Any settling of the glass along the path counts in its top and end. An element's reference is its crystal, relaxed in each functional: hexagonal close-packed Zn. A rate is (kT/h) exp(−barrier/kT), with that prefactor assumed, for a guest that is already at the start. It ignores the hop back, and so is no rate of diffusion. Neighbours lie within 0.45 Å of the sum of the two covalent radii. Charges and volumes are Bader's, and are null where the program warned of unstable basins at or beside the guest, and for Be, whose charges proved erratic. Moments are Hirshfeld's, and in a host that is otherwise no magnet a small one on the cell alone may be an artefact. atoms_near lists those within 3.6 Å of the guest, by their x, y and z from it in Å. band is at the one k-point, and gives each image's distance of the guest from its start in Å, and its energy in eV. Of the other bands, an unfinished one was usually stopped as too high, so its top is no saddle, and one to no well ends under 0.05 eV below its top. band's_warnings are the program's own codes. estimated_change_at_a_relaxed_volume_eV comes from the pressures and the bulk modulus, and isn't included in any value.", "lab_check": "This missed its check. It rests on three loose measurements of Cu's activation energy, with a mark of 25% on average. The last probably includes the energy of solution, and our mean top over the element is 58% under it. We found no value that we could use for amorphous Ta–N, Ta–Si–N, Ti–Si–N, W–N or a carbide. In 32 scored cases in metallic glasses the same barrier was on average 53% off, and too low in all. So these single hops' barriers and rates shouldn't be taken for those of long-range diffusion. No solution energy was checked.", "known_errors": "Sites differ, so in nitrides and carbides a case's mean solution energy has a standard error of about 0.24 eV (34% of its typical size), and its mean barrier one of 0.23 eV (18%). In other hosts those are 0.16 eV (26%) and 0.18 eV (16%). A missed path leaves a barrier too high, and a missed site leaves a solution energy too high and usually its barrier too low. A settling of the glass that no run exposed counts as binding, and leaves a solution energy too low. The later rounds of the search lowered the first round's top by over 0.1 eV in 161 of 791 voids. In 5% of hops the motion across the top is chiefly the host's, so the barrier of the guest's own step may differ. In 15 cases, a search twice as hard from another seed moved 90 solution energies by a mean of 0.24 eV (31% of their mean size): 22 down and 14 up by over 0.1 eV, and at worst by 2.0. It moved 88 barriers by a mean of 0.29 eV (22% of their mean size): 22 down and 24 up by over 0.1 eV, and at worst by 2.5. It moved those 15 cases' mean barriers by a mean of 0.16 eV (12% of their mean size). Going from the one k-point to the mesh moved 1309 barriers of voids and vacancies by a mean of 0.05 eV (5% of their mean size), and a 3×3×3 mesh then moved 16 voids' barriers by a mean of 0.02 eV (1% of their mean size). VASP's r²SCAN, on the same structures, differed from 23 barriers by a mean of 0.005 eV (0.5% of their mean size). The test of a top's order left 13 voids' barriers unchanged, 12 of them in metallic glasses. Three more, in trial cells of nitrides, gave no comparison, as the repeat found a lower start. No larger cell was tried.", "the_host": {"cells": "2 periodic cells with no surface, chosen from four or five for a low energy and no strong Bragg peak, though so small a cell can be partly ordered or demixed. Learned potentials quenched them from the melt (PET-MAD-S 1.6 at about 700 and 2000 K/ps), with springs to keep hot anions from pairing. The learned PET-MAD-S 1.6 annealed each briefly and kept whichever of 340 or more local disturbances, swaps of unlike atoms among them, lowered it, and r²SCAN relaxed it to about zero stress. Such a glass can still settle further, and a deposited film can be more porous, less pure or crystalline.", "atoms_in_a_cell": {"N": 60, "Ti": 60}, "in_r²SCAN_without_spin": {"density_g_cm3": 4.77, "one_cell's_rough_bulk_modulus_GPa": 200, "states_at_the_Fermi_level_per_eV_and_atom": 0.4, "mean_Bader_charges_e": {"N": -1.73, "Ti": 1.73}}}, "over_the_voids": {"solution_energy_eV": {"count": 4, "r²SCAN's_standard_error": 0.54, "methods'_agreement_beyond_0.05_eV": {"on_each_member's_sign": {"agree": 3, "disagree": 0, "too_close_to_tell": 1}, "on_each_pair's_order": {"agree": 6, "disagree": 0}}}, "barrier_eV": {"count": 4, "r²SCAN's_range": [2.69], "r²SCAN's_standard_error": 0.42, "methods'_agreement_beyond_0.05_eV": {"on_each_member's_sign": {"agree": 4, "disagree": 0}, "on_each_pair's_order": {"agree": 6, "disagree": 0}}}, "top_over_the_element_eV": {"count": 4, "r²SCAN's_range": [2.2], "r²SCAN's_standard_error": 0.28, "methods'_agreement_beyond_0.05_eV": {"on_each_member's_sign": {"agree": 4, "disagree": 0}, "on_each_pair's_order": {"agree": 5, "disagree": 0, "too_close_to_tell": 1}}}}, "voids": [{"cell": 1, "solution_energy_eV": {"PBEsol": 0.73, "RPBE": 1.11}, "barrier_eV": {"PBEsol": 1.64, "RPBE": 1.4}, "top_over_the_element_eV": {"PBEsol": 2.38, "RPBE": 2.51}, "end_over_start_eV": {"PBEsol": 1.29, "RPBE": 1.18}, "log10_of_the_hop's_rate_per_s": {"100 °C": {"r²SCAN": -7.6, "PBEsol": -9.3, "RPBE": -6.0, "spread": 3.3}, "400 °C": {"r²SCAN": 1.8, "PBEsol": 0.9, "RPBE": 2.7, "spread": 1.8}}, "in_r²SCAN": {"start's_distance_from_the_void_Å": 0.3, "at_the_start": {"neighbours": {"N": {"count": 3, "shortest_Å": 2.0, "mean_Å": 2.17}, "Ti": {"count": 8, "shortest_Å": 2.51, "mean_Å": 2.79}}, "charge_e": 0.16, "volume_Å³": 13.7, "moment_μB": 0.0}, "host_atoms_displaced_over_1_Å_at_the_start": {}, "rise_in_the_cell's_pressure_on_insertion_GPa": 1.05, "estimated_change_at_a_relaxed_volume_eV": {"solution_energy": -0.02, "barrier": -0.06}, "at_the_top": {"neighbours": {"N": {"count": 1, "shortest_Å": 2.31, "mean_Å": 2.31}, "Ti": {"count": 7, "shortest_Å": 2.38, "mean_Å": 2.73}}, "charge_e": -0.15, "volume_Å³": 15.3, "moment_μB": 0.0}, "moving_most_across_the_top": "the guest", "at_the_end": {"neighbours": {"N": {"count": 3, "shortest_Å": 2.08, "mean_Å": 2.14}, "Ti": {"count": 8, "shortest_Å": 2.43, "mean_Å": 2.76}}, "charge_e": 0.06, "volume_Å³": 14.7, "moment_μB": 0.0}, "jump_Å": 2.47, "neighbours_left_behind": 7, "other_atoms_that_moved_over_1_Å": ["N 1.2"], "band": [[0.0, 0.0], [0.2, 0.07], [0.3, 0.2], [0.5, 0.24], [1.2, 0.97], [1.8, 1.54], [2.5, 1.22]], "other_bands'_tops_eV": ["1.54", "1.54", "1.95 (unfinished)", "2.06 (unfinished)"], "moved_with_spin": false, "rise_in_the_cell's_pressure_from_start_to_top_GPa": 1.03}}, {"cell": 1, "barrier_eV": {"PBEsol": 0.63, "RPBE": 0.64}, "end_over_start_eV": {"PBEsol": -0.25, "RPBE": -0.18}, "log10_of_the_hop's_rate_per_s": {"100 °C": {"r²SCAN": 3.4, "PBEsol": 4.4, "RPBE": 4.2, "spread": 1.0}, "400 °C": {"r²SCAN": 7.9, "PBEsol": 8.4, "RPBE": 8.3, "spread": 0.5}}, "in_r²SCAN": {"start's_distance_from_the_void_Å": 1.2, "at_the_start": {"neighbours": {"N": {"count": 4, "shortest_Å": 2.04, "mean_Å": 2.1}, "Ti": {"count": 8, "shortest_Å": 2.46, "mean_Å": 2.79}}, "charge_e": 0.57, "volume_Å³": 11.1, "moment_μB": 0.0, "cell's_moment_μB": 0.7}, "host_atoms_displaced_over_1_Å_at_the_start": {"Ti": 1}, "rise_in_the_cell's_pressure_on_insertion_GPa": 1.33, "estimated_change_at_a_relaxed_volume_eV": {"solution_energy": -0.03, "barrier": 0.01}, "at_the_top": {"neighbours": {"N": {"count": 4, "shortest_Å": 2.01, "mean_Å": 2.07}, "Ti": {"count": 6, "shortest_Å": 2.57, "mean_Å": 2.68}}, "charge_e": 0.88, "volume_Å³": 9.9, "moment_μB": 0.0}, "moving_most_across_the_top": "Ti, 2.6 Å from the guest", "at_the_end": {"neighbours": {"N": {"count": 3, "shortest_Å": 2.03, "mean_Å": 2.08}, "Ti": {"count": 6, "shortest_Å": 2.51, "mean_Å": 2.73}}, "charge_e": 0.38, "volume_Å³": 12.9, "moment_μB": 0.0}, "jump_Å": 3.69, "neighbours_left_behind": 10, "other_atoms_that_moved_over_1_Å": ["Ti 1.8", "Ti 1.6"], "band": [[0.0, 0.0], [0.2, 0.12], [0.8, 0.07], [1.0, 0.39], [1.1, 0.59], [1.1, 0.71], [1.1, 0.31], [1.5, 0.32], [2.3, 0.46], [3.1, 0.22], [3.7, -0.27]], "other_bands'_tops_eV": ["0.72", "0.87", "0.87 (unfinished)", "1.41 (unfinished)"], "moved_with_spin": false, "rise_in_the_cell's_pressure_from_start_to_top_GPa": -0.16}}, {"cell": 2, "doubts": ["Some of these results are doubtful; see the notes after them."], "solution_energy_eV": {"r²SCAN": 0.56, "PBEsol": 0.47, "RPBE": 0.83}, "barrier_eV": {"r²SCAN": 2.69, "PBEsol": 2.45, "RPBE": 2.35}, "top_over_the_element_eV": {"r²SCAN": 3.25, "PBEsol": 2.91, "RPBE": 3.18}, "end_over_start_eV": {"r²SCAN": 2.57, "PBEsol": 2.34, "RPBE": 2.24}, "log10_of_the_hop's_rate_per_s": {"100 °C": {"r²SCAN": -23.5, "PBEsol": -20.1, "RPBE": -18.9, "spread": 4.6}, "400 °C": {"r²SCAN": -7.0, "PBEsol": -5.2, "RPBE": -4.5, "spread": 2.5}}, "host_settled_by_eV": {"r²SCAN": 0.33}, "in_r²SCAN": {"start's_distance_from_the_void_Å": 0.3, "at_the_start": {"neighbours": {"N": {"count": 2, "shortest_Å": 1.98, "mean_Å": 2.07}, "Ti": {"count": 10, "shortest_Å": 2.67, "mean_Å": 2.98}}, "charge_e": 0.08, "volume_Å³": 15.3, "moment_μB": 0.0}, "host_atoms_displaced_over_1_Å_at_the_start": {}, "rise_in_the_cell's_pressure_on_insertion_GPa": 0.27, "estimated_change_at_a_relaxed_volume_eV": {"solution_energy": -0.01, "barrier": -0.14}, "at_the_top": {"neighbours": {"N": {"count": 3, "shortest_Å": 1.99, "mean_Å": 2.01}, "Ti": {"count": 6, "shortest_Å": 2.42, "mean_Å": 2.64}}, "charge_e": 0.51, "volume_Å³": 12.0, "moment_μB": 0.0}, "moving_most_across_the_top": "Ti, 2.4 Å from the guest", "at_the_end": {"neighbours": {"N": {"count": 4, "shortest_Å": 2.0, "mean_Å": 2.11}, "Ti": {"count": 7, "shortest_Å": 2.52, "mean_Å": 2.8}}, "charge_e": 0.8, "volume_Å³": 10.8, "moment_μB": 0.0}, "jump_Å": 3.16, "neighbours_left_behind": 8, "other_atoms_that_moved_over_1_Å": [], "band": [[0.0, 0.0], [0.1, 0.04], [0.7, 0.04], [0.9, 0.89], [1.9, 2.37], [2.5, 2.57], [3.2, 2.62], [3.3, 2.71], [3.2, 2.61]], "other_bands'_tops_eV": ["2.79", "2.88 (unfinished)", "2.94 (unfinished)", "3.37 (unfinished)", "3.79 (unfinished)", "5.01 (unfinished)"], "proposed_paths_that_gave_no_band": 1, "moved_with_spin": false, "rise_in_the_cell's_pressure_from_start_to_top_GPa": 1.7}, "notes_on_the_results": {"doubts": ["The host settled by 0.3 eV around this guest, so its cell is no longer quite the one that other guests met."]}}, {"cell": 2, "took_the_site_of_a_host_atom": "Ti", "doubts": ["Some of these results are doubtful; see the notes after them."], "solution_energy_eV": {"PBEsol": 0.04, "RPBE": 0.38}, "barrier_eV": {"r²SCAN": 2.03, "PBEsol": 1.89, "RPBE": 1.87}, "top_over_the_element_eV": {"r²SCAN": 2.2, "PBEsol": 1.93, "RPBE": 2.25}, "end_over_start_eV": {"r²SCAN": 1.71, "PBEsol": 1.79, "RPBE": 1.59}, "log10_of_the_hop's_rate_per_s": {"100 °C": {"r²SCAN": -14.6, "PBEsol": -12.7, "RPBE": -12.4, "spread": 2.2}, "400 °C": {"r²SCAN": -2.1, "PBEsol": -1.0, "RPBE": -0.9, "spread": 1.2}}, "host_settled_by_eV": {"r²SCAN": 1.14}, "in_r²SCAN": {"start's_distance_from_the_void_Å": 4.1, "at_the_start": {"neighbours": {"N": {"count": 3, "shortest_Å": 1.97, "mean_Å": 2.13}, "Ti": {"count": 8, "shortest_Å": 2.57, "mean_Å": 2.87}}, "charge_e": 0.28, "volume_Å³": 13.5, "moment_μB": 0.0}, "host_atoms_displaced_over_1_Å_at_the_start": {"N": 4, "Ti": 6}, "rise_in_the_cell's_pressure_on_insertion_GPa": 0.88, "estimated_change_at_a_relaxed_volume_eV": {"solution_energy": -0.04, "barrier": -0.03}, "at_the_top": {"neighbours": {"N": {"count": 2, "shortest_Å": 1.94, "mean_Å": 2.13}, "Ti": {"count": 6, "shortest_Å": 2.43, "mean_Å": 2.55}}, "charge_e": -0.07, "volume_Å³": 14.6, "moment_μB": 0.0}, "moving_most_across_the_top": "the guest", "at_the_end": {"neighbours": {"N": {"count": 1, "shortest_Å": 2.1, "mean_Å": 2.1}, "Ti": {"count": 8, "shortest_Å": 2.45, "mean_Å": 2.74}}, "charge_e": -0.28, "volume_Å³": 15.7, "moment_μB": 0.0}, "jump_Å": 2.81, "neighbours_left_behind": 7, "other_atoms_that_moved_over_1_Å": [], "band": [[0.0, 0.0], [0.2, 0.05], [0.7, 0.21], [1.2, 1.2], [1.7, 1.93], [2.3, 2.1], [2.6, 1.9], [2.8, 1.69]], "other_bands'_tops_eV": ["2.10", "2.10", "2.52 (unfinished)", "3.25 (unfinished)", "4.44 (unfinished)"], "moved_with_spin": false, "rise_in_the_cell's_pressure_from_start_to_top_GPa": 0.4}, "notes_on_the_results": {"doubts": ["The host settled by 1.1 eV around this guest, so its cell is no longer quite the one that other guests met."]}}], "run_times": ["a search for paths on the learned potential PET-MAD-S 1.6 (121 atoms): 3,003 s on 16 vCPUs (Intel Xeon).", "r²SCAN relaxations and elastic bands in our DFT code, for a guest in a void, 8 runs (121 atoms): 479 to 1,664 s each on 16 vCPUs (AMD EPYC 9755, Intel Xeon, Intel Xeon 6975P-C, Intel Xeon Platinum 8488C).", "searches for saddles and their ends with a learned potential, and not DFT, 6 runs (121 atoms): 36 to 173 s each on one shared H100.", "searches for lower electronic states, and single points in r²SCAN, PBEsol and RPBE, in our DFT code, 2 runs (121 atoms): 3,903 to 5,021 s each on 16 vCPUs (AMD EPYC 9755).", "r²SCAN relaxations and elastic bands in our DFT code, for a guest in a void, 7 runs (121 atoms): 16 to 85 s each on one H100.", "a search for paths on the learned potential PET-MAD-S 1.6, 2 runs (121 atoms): 2,930 to 4,178 s each on 4 vCPUs (AMD EPYC 9755).", "searches for lower electronic states, and single points in r²SCAN, PBEsol and RPBE, in our DFT code, 4 runs (120 to 121 atoms): 37 to 126 s each on one H100.", "r²SCAN relaxation of an element's crystal in our DFT code (2 atoms): 9 s on 8 vCPUs (AMD EPYC).", "PBEsol relaxation of an element's crystal in our DFT code (2 atoms): 6 s on 8 vCPUs (AMD EPYC).", "RPBE relaxation of an element's crystal in our DFT code (2 atoms): 7 s on 8 vCPUs (AMD EPYC).", "searches for lower electronic states, and single points in r²SCAN, PBEsol and RPBE, in our DFT code, 2 runs (120 atoms): 33 to 42 s each on one H200."]}